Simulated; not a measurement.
{"formula": "Hf5MoZn4", "space_group": "P4/mmm", "property": "plasma frequency and Fermi velocity", "method": {"name": "r²SCAN", "program": "The DFT code and BoltzTraP2 26.3.1", "known_error": "In our tests on 28 metals, its plasma frequencies missed the measured ones by 13% in the median and were mostly too high, most of all in the magnets Fe and FeSn, at 1.7 and 2.6 times the measured."}, "notes": ["BoltzTraP2 interpolated the bands from 768 irreducible k-points. The sums over the Fermi surface are at 300 K, without spin–orbit coupling. The plasma frequency is Drude's, unscreened. All electrons are taken to have one mean free path λ, which isn't calculated. Correlations that make electrons heavier are left out."], "structure": {"cell": {"a": 3.328, "c": 16.168}, "sites": [["Hf", "1a", 0, 0, 0], ["Hf", "2g", 0, 0, 0.2], ["Hf", "2g", 0, 0, 0.4035], ["Mo", "1d", 0.5, 0.5, 0.5], ["Zn", "2h", 0.5, 0.5, 0.0992], ["Zn", "2h", 0.5, 0.5, 0.2995]], "relaxed_in": "r²SCAN", "starting_structure": "a calculated one from the Alexandria database"}, "values": {"plasma_frequency_eV": 3.12, "rms_fermi_velocity_1e5_m_per_s": 4.03, "resistivity_times_mean_free_path_1e-16_ohm_m2": 21.6, "lowest_plasma_frequency_eV": 1.78, "highest_plasma_frequency_eV": 3.61, "resistivity_times_mean_free_path_along_best_axis_1e-16_ohm_m2": 16.3, "resistivity_times_mean_free_path_along_worst_axis_1e-16_ohm_m2": 62.6}, "ground_state": {"method": "r²SCAN", "program": "dft", "energy_above_hull_meV_per_atom": 14, "magnetic_order": "none"}, "notes_on_the_results": {"notes": ["The plasma frequency is 3.61 eV in the ab plane and 1.78 along c, with a root mean square of 3.12. On their own k-mesh, these sums have 0.41 states per eV and atom at the Fermi level.", "The resistivity times λ is 16.3 × 10⁻¹⁶ Ω m² in the ab plane and 62.6 along c, with a harmonic mean of 21.6."]}, "run_times": {"this_property": ["r²SCAN single point with band energies (10 atoms, 288 k-points, bands at 56 k-points): 22 s on 4 vCPUs (AMD EPYC).", "r²SCAN single point with band energies, 6 runs (10 atoms, 288 k-points): from 13 s (bands at 128 k-points) to 27 s (bands at 768 k-points) on 16 vCPUs (AMD EPYC), summing to 2.0 min.", "BoltzTraP2, band interpolation and Boltzmann transport, 4 runs (10 atoms, 7 bands): from 2 s (128 irreducible k-points) to 5 s (768 irreducible k-points) on 4 vCPUs (AMD EPYC), summing to 14 s.", "Together these used 35 vCPU-minutes."]}}